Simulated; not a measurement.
{"formula": "LiCo(SO4)F", "space_group": "P-1", "property": "refractive index and optical absorption", "method": {"name": "r²SCAN+U by independent particles, moved to HSE06's gap, without excitons, local fields, phonons or spin–orbit coupling", "program": "dft", "known_error": "We have no test on magnets, and in our tests on 54 other crystals with direct gaps over 1.2 eV, it missed the refractive index measured below the gap by 3% on average."}, "notes": ["In a magnet one shift for all transitions is crude, and those within an ion's own shell, which colour many such crystals, are missing.", "The onsets share the error of HSE06's gap. In our tests on 44 magnetic insulators of 3d metals, HSE06 missed the measured gap, mostly an edge of absorption, by 0.7 eV on average, and was usually too wide.", "The remaining notes are on the crystal's structure and ground state.", "In our tests on oxides, the gap in r²SCAN with a U missed measured ones by 0.5 eV on average, and was about as often too wide as too narrow.", "r²SCAN+U can choose the wrong magnetic order, or give one to a crystal that really has none."], "caution": "Some of these results are doubtful; see the notes after them.", "values": {"refractive_index_at_long_wavelengths": 1.61, "electronic_permittivity": 2.61, "refractive_index_at_589_nm": 1.63, "refractive_index_at_589_nm_by_polarisation": {"at 16° from c": 1.62, "at 38° from a": 1.63, "at 33° from b": 1.63}, "birefringence_at_long_wavelengths": 0.018, "birefringence_at_589_nm": 0.019, "abbe_number": 69, "onset_of_direct_absorption_at_1_per_μm_eV": 5.69, "onset_above_band_gap_eV": 0.74, "onset_of_direct_absorption_at_10_per_μm_eV": 7.2, "direct_absorption_at_589_nm_per_μm": 0, "efficiency_of_an_ideal_solar_cell_0.5_μm_thick_by_direct_absorption_percent": 0.0}, "structure": {"cell": {"a": 5.163, "b": 5.433, "c": 7.217, "alpha": 106.47, "beta": 108.25, "gamma": 99.05}, "sites": [["Li", "2i", 0.281, 0.6485, 0.3049], ["Co", "1a", 0, 0, 0], ["Co", "1b", 0, 0, 0.5], ["S", "2i", 0.3231, 0.6441, 0.7525], ["O", "2i", 0.088, 0.646, 0.8292], ["O", "2i", 0.2861, 0.7824, 0.5995], ["O", "2i", 0.3208, 0.3643, 0.6456], ["O", "2i", 0.4027, 0.2314, 0.0729], ["F", "2i", 0.1296, 0.918, 0.2604]], "relaxed_in": "r²SCAN+U (U = 2.3 eV on Co)", "starting_structure": "a calculated one from the Materials Project"}, "ground_state": {"method": "r²SCAN+U", "program": "dft", "energy_above_hull_meV_per_atom": 6, "magnetic_order": "antiferromagnetic"}, "notes_on_the_results": {"notes": ["Every transition is moved up by 1.21 eV, which makes the least direct gap 4.97 eV, as in HSE06. That is also its band gap, to within 0.02 eV.", "The transition across r²SCAN+U's least direct gap is forbidden or nearly so: its Kane energy 2|p|²/m is under 0.01 eV. No transition at that point up to 3.0 eV higher has a mean Kane energy of 1 eV.", "Direct absorption that is under 1 per μm, but can still matter in a thick piece, begins at the least direct gap of 4.97 eV.", "Some polarisation reaches 1 per μm at 5.34 eV, but from 5.39 to 5.66 eV none does, and only at 5.84 eV do they all. The first polarisation lies at 35° from a and the last at 35° from a, 47° apart. In between, the strongest absorption falls back to 0.00 per μm, at 5.48 eV.", "Up to 12 eV, the mean ε₂, smoothed, has peaks of 0.29 at 6.3 eV, 0.83 at 7.6 eV and 3.1 at 11.3 eV.", "A weaker band lies below the main absorption, and the onset at 1 per μm may be either's."]}, "run_times": {"this_property": ["HSE06 single point with band energies (32 atoms, 18 k-points, bands at 6 k-points, spin-polarised): 2.2 min on 16 vCPUs (AMD EPYC).", "r²SCAN+U single point with independent-particle optics, 2 runs (32 atoms, 120 k-points, spin-polarised): 3.0 min (1 k-point for the optics, 71 empty bands) and 28 min (103 empty bands) on 16 vCPUs (AMD EPYC).", "Together these used 8.7 vCPU-hours."]}}